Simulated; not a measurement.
{"molecule": "Si(nPr)Cl", "what": "The cross section and rate for the ionisation of chloro(propyl)silicon by electrons, with its polarisability, in the gas", "formula": "C3H7ClSi", "ligands": {"nPr": "propyl"}, "about": "Each species is calculated as one molecule in vacuum, in its lowest form found. Molecules are chosen to fill series, and some have never been made.", "series": ["The ions of SiClX, in the gas", "The ions of Si(nPr)Clₙ, in the gas"], "method": {"structure": "The lowest form found of the neutral, a singlet, from starts that the learned potential OrbMol-v2 proposed. It was relaxed in ωB97X-D3(BJ), in PySCF.", "cross_section": "The binary-encounter-Bethe (BEB) model of Kim and Rudd (Phys. Rev. A 50, 3954), a formula with no fitted constant, on the binding and kinetic energies of Hartree–Fock orbitals from PySCF 2.15.1. Those are in def2-TZVP. The level with the largest share (96%) of the orbital that ωB97X-D3(BJ)'s ion lacks is moved to ωB97M-V's vertical ionisation energy, as is any that lies above that, and the others keep Hartree–Fock's energies, which are often too deep. The rates depend strongly on those levels, so they're rougher than the peak. It's the total over all the ions that a collision gives, but leaves out excitation followed by autoionisation. Orbitals of like energies are listed together. Atoms beyond Ne have that basis uncontracted, and SBKJC core potentials, after Huo and Kim (Chem. Phys. Lett. 319, 576). Ionisation from those cores is left out.", "on_G₀W₀'s_levels": "The same sum, on ωB97X-D3(BJ)'s orbitals in that basis, with their binding energies from PySCF's G₀W₀ (density-fitted, by analytic continuation), and with no level moved. Each estimates a band of the photoelectron spectrum, without spin–orbit coupling, though beyond about 20 eV a real band often breaks up into satellites. Levels that DFT puts deeper than 40 eV only keep DFT's energies, and are marked so. A level's make-up is Löwdin's, in the free atoms' orbitals.", "dipole_and_polarisability": "ωB97M-V without its VV10 term, in PySCF, with all electrons in x2c-TZVPPall and diffuse functions. The polarisability is the electronic part alone, from the dipole in small static fields."}, "checks_against_measurements": ["On 13 measured peak cross sections of main-group molecules (etchants, CO2 and halides of Si, Ga, Ge and Sn), BEB on Hartree–Fock's levels is off by a mean of 1.54 Å² (20.6%), and it misses the limits that were set beforehand (20% in values, 50% in their differences, and 85% of those with the right sign). Its mean signed error is -9.8%, and its largest is 3.71 Å². Its differences between related molecules are 38% off, and 10 of the 11 that are clearly not zero have the right sign. On those 13, BEB on G₀W₀'s levels is off by 22.7%, and misses the limits too. On 7 more (alcohols, oxides of nitrogen and C2H2), which are too few to judge, the two are off by 12.5% and 20.6%, or 16.1% and 19.5% with a rough value for SiMe4.", "The rates, and the cross sections away from the peak, aren't checked.", "On 240 measured photoelectron bands up to 20 eV, of 50 small closed-shell molecules with no metal (matched in order), G₀W₀ is off by a mean of 0.24 eV (1.6%) and at most 1.0 eV, which passes the limit of 3% that was set beforehand. On 58 measured first bands of closed shells, many with heavy atoms, G₀W₀ is off by a mean of 0.15 eV (1.3%) and at most 0.5 eV, which passes the limit of 3% that was set beforehand. Radicals' aren't checked.", "On 16 measured polarisabilities (of hydrides, halides, three metallocenes and OsO4), ωB97M-V is off by a mean of 0.31 Å³ (3.6%), which passes the limit of 6% that was set beforehand, as do its trends. It had no case like this one, so this counts as unchecked."], "vertical_ionisation_energy_eV": {"ωB97M-V": 8.63, "PBE0-D3(BJ)": 8.46, "r²SCAN-D4": 8.34, "B2GP-PLYP-D3(BJ)": 8.56, "CCSD(T)": 8.73}, "Hartree–Fock_orbitals_[binding_eV,kinetic_eV,electrons]": [[8.9, 19.0, 2, "moved to the ionisation energy"], [12.3, 25.5, 2], [12.7, 23.0, 2], [12.8, 25.4, 2], [13.4, 30.5, 4], [14.2, 26.6, 2], [15.3, 27.0, 2], [16.6, 23.4, 4], [17.8, 20.0, 2], [22.2, 32.2, 2], [25.5, 34.1, 2], [28.9, 31.9, 2], [29.7, 16.2, 2], [305.4, 435.9, 6]], "BEB_cross_section_Å²": {"10 eV": 0.35, "12 eV": 0.847, "15 eV": 2.33, "20 eV": 5.69, "30 eV": 10.4, "50 eV": 14.0, "70 eV": 14.6, "100 eV": 13.9, "200 eV": 10.7, "500 eV": 6.14, "1000 eV": 3.68}, "its_peak": {"eV": 68, "Å²": 14.6}, "BEB_rate_coefficient_for_Maxwellian_electrons_m³_per_s": {"kT = 2 eV": {"value": 5e-16, "with_the_methods'_highest_and_lowest_ionisation_energies": [4.7e-16, 5.8e-16]}, "kT = 3 eV": {"value": 3.5e-15, "with_the_methods'_highest_and_lowest_ionisation_energies": [3.4e-15, 3.9e-15]}, "kT = 5 eV": {"value": 2.1e-14, "with_the_methods'_highest_and_lowest_ionisation_energies": [2.1e-14, 2.2e-14]}, "kT = 10 eV": {"value": 1.1e-13, "with_the_methods'_highest_and_lowest_ionisation_energies": [1e-13, 1.1e-13]}}, "on_G₀W₀'s_levels": {"G₀W₀_levels_[binding_eV,kinetic_eV,electrons,make-up]": [[8.8, 20.8, 2, "38% Si 3p, 24% Si 3s"], [11.7, 26.0, 2, "40% Cl 3p, 29% C 2p"], [12.0, 24.9, 4, "68% Cl 3p"], [12.7, 30.3, 4, "57% C 2p, 25% H 1s"], [13.4, 26.9, 2, "50% C 2p, 25% H 1s"], [14.4, 27.6, 2, "64% C 2p, 27% H 1s"], [15.5, 23.9, 4, "56% C 2p, 22% H 1s"], [16.5, 19.6, 2, "41% C 2p, 20% Cl 3p"], [19.9, 32.7, 2, "32% H 1s, 32% C 2s"], [22.4, 34.7, 2, "48% C 2s, 29% H 1s"], [25.0, 33.3, 2, "56% C 2s, 22% H 1s"], [25.2, 15.6, 2, "72% Cl 3s"], [279.4, 435.5, 6, "99% C 1s", "DFT's"]], "BEB_cross_section_Å²": {"10 eV": 0.269, "12 eV": 0.75, "15 eV": 2.71, "20 eV": 6.54, "30 eV": 11.7, "50 eV": 15.5, "70 eV": 16.0, "100 eV": 15.2, "200 eV": 11.6, "500 eV": 6.62, "1000 eV": 3.96}, "its_peak": {"eV": 66, "Å²": 16.0}, "BEB_rate_coefficient_for_Maxwellian_electrons_m³_per_s": {"kT = 2 eV": 5e-16, "kT = 3 eV": 3.8e-15, "kT = 5 eV": 2.4e-14, "kT = 10 eV": 1.2e-13}, "agreement": "Its first level, at 8.83 eV, is 2% above ωB97M-V's vertical ionisation energy. Its peak is 10% above that on Hartree–Fock's levels, and its rate at kT = 3 eV is 9% above theirs."}, "in_ωB97M-V": {"dipole_moment_D": 1.89, "mean_polarisability_Å³": 12.3}, "atoms_in_ωB97X-D3(BJ)_Å": "Si 0.000 0.000 0.000; C -0.710 -3.097 1.200; C 0.581 -2.870 0.416; C 0.433 -1.739 -0.604; H -0.974 -2.210 1.786; H -1.546 -3.314 0.527; H -0.616 -3.932 1.898; H 1.391 -2.631 1.108; H 0.866 -3.796 -0.095; H -0.311 -2.001 -1.368; H 1.378 -1.585 -1.154; Cl 1.244 0.113 1.676", "run_times": ["ωB97X-D3(BJ) relaxations of a neutral species, with its vibrations, and its single points in four functionals and with spin–orbit coupling, and its ions at that structure, its Hartree–Fock orbitals and its dipole in small fields, in PySCF (12 atoms): 1,066 s on 4 vCPUs (AMD EPYC).", "ωB97X-D3(BJ) single points of a neutral and its cation, with the neutral's Hartree–Fock orbitals and G0W0 levels, in PySCF (12 atoms): 77 s on 4 vCPUs (AMD EPYC)."]}